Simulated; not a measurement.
{"property": "hyperfine couplings of a paramagnetic defect, as ESR and ENDOR would see them", "host": "monoclinic ZrO₂", "formula": "ZrO2", "defect": "La on a site of Zr next to Si on a site of Zr", "symbol": "La_Zr–Si_Zr", "charge": 0, "spin_S": "1/2", "method": "Every coupling is calculated by DFT, and not measured, in the plane-wave PAW program VASP 6.6.1 (a patched build), with the tensors as in Szász, Hornos, Marsman and Gali (Phys. Rev. B 88, 075202). Each is under its method's name: the screened hybrid HSE06; DD-PBE0, an unscreened hybrid with a share of 1/ε∞ = 0.206 of exact exchange (with ε∞ from r²SCAN in our DFT code); the meta-GGA r²SCAN; or the GGA PBEsol. With less exact exchange a trapped carrier tends to spread further. The cell has 144 sites, on r²SCAN's lattice from our DFT code, with the Γ point alone, a cutoff of 400 eV and the PAW files La_GW, O, Si_GW and Zr_sv_GW. The starting structure and the spin came from an earlier search over sites, shapes and spins, in r²SCAN and HSE06 in our DFT code. HSE06 relaxed it at that spin, aiming at forces under 0.05 eV/Å. Each method was then made self-consistent at that one structure and spin, from HSE06's orbitals. The contact term includes VASP's perturbative term for the core's polarisation at O, which VASP finds with a GGA's potential in every method. It leaves out the frozen core's polarisation at La, Si and Zr. No quadrupole coupling is given for La, as the field gradient there depends too much on the PAW file or on spin–orbit coupling. The calculation is scalar-relativistic, with no spin–orbit coupling, and so has no g shift and no orbital term. It has no vibrations either. Nuclear spins, moments and abundances are from EasySpin's table, after Stone (IAEA INDC(NDS)-0658 and 0650).", "lab_check": "For nuclei other than transition-metal guests' own, the method passed its check against 73 measured couplings of 45 centres: HSE06's median error in a coupling's size was 7%, with 65 within 30%. DD-PBE0's was 7%, r²SCAN's 10% and PBEsol's 19%. HSE06's median error in 16 measured quadrupole couplings' sizes was 8%, and 58 of 71 centres had the point group of their source's model. Signs weren't checked, and many of the measured values were read from abstracts or from others' tables. Another 8 measured centres have no finished calculation.", "known_error": "In tests in HSE06 on a few centres, the largest coupling of the atom with the most spin changed by up to 7% in a cell twice as large (5 centres, in SiC, AlN, Si₃N₄ and HfO₂), by up to 3% with a higher cutoff and finer grids (9 centres), and by under 1% when relaxed further (10). In the first two of those tests, weaker couplings changed by up to 11% and 6%. All of those were at the Γ point. For five more centres in smaller cells of InGaZnO₄, In₂O₃ and ZnO, three of them at a mean-value point, the higher cutoff and finer grids changed none by over 4%. In narrower gaps the spin reaches further, and the errors are larger: for Se⁺ in Si, in PBEsol, 512 sites on a mesh changed the nearest Si's coupling by about 20%, and a weaker one by over a factor of two. Each PAW file was tested on a few small radicals or free ions, against all-electron X2C in PySCF in the same functional, with the coupling's operator by our own code. Each isotope below has VASP's error in a for the worst test with s-like spin, and for the worst with pure p or d spin, whose a comes from polarisation alone, where there was such a test. Those errors are percentages of the all-electron HSE06 value, and a positive one lies on the side away from zero. With p or d spin, much of r²SCAN's and PBEsol's difference from HSE06 in a is this error in the core's treatment, so b and the atoms' spins compare the functionals more fairly. The field gradients weren't tested in that way. Quadrupole couplings of B, Zn, Ga, Ge and In may be somewhat off. Searching 61 defects again, with three times the random moves, found a lower state at 7 of their 183 stable charges (4%).", "definitions": "Couplings are for H = S·A·I, with the state's whole spin S, and include the sign of the isotope's magnetic moment. The isotropic part a is the contact term. The axial part b is half of the dipolar principal value of largest size, so an axial tensor has a + 2b along its axis and a − b across it. At g = 2, 28.0 MHz splits a line by 1 mT. Vzz is the electric field gradient's principal value of largest size, and η is |Vxx − Vyy|/|Vzz|. In the methods other than HSE06, b and Vzz are from the principal values whose axes lie nearest to HSE06's. An atom's spin is the net spin, in electrons, of all the space that is nearer to it than to any other atom, so a vacancy's is shared among its neighbours. The parts by angular momentum are those within its PAW sphere, which misses much of a diffuse orbital and can take in some of a neighbour's. Places are in Å from the defect's middle. They and the axes are in the Cartesian frame of the primitive cell below. A small v is a vacancy.", "notes": ["The search met a lower state, at this charge or another, in which the host had rearranged further or another defect had formed. That state wasn't taken as a start.", "A small a of Zr is rough, and wasn't used in finding the point group. The couplings were calculated with VASP's fine grid doubled. "], "structure_in_HSE06": {"in_words": "One Si lies 0.54 Å from a 7-fold site of Zr, with 4 O at 1.63 to 1.69 Å. One La lies 0.34 Å from a 7-fold site of Zr, with 8 O at 2.22 to 2.94 Å. Those two atoms are 3.14 Å apart.", "atoms_as_element_x_y_z_spin": ["Si 0.88 0.09 1.29 0.00", "La -0.88 -0.09 -1.29 0.01", "O -0.34 -0.91 0.89 0.01", "O 0.14 1.43 1.92 0.00", "O 1.90 -0.90 2.19 0.00", "O 1.25 0.78 -0.21 0.25", "O 0.15 -1.93 -1.99 0.00", "O -1.98 1.37 -2.70 0.00", "O -2.30 1.40 0.09 0.00", "O -2.28 -1.35 -2.93 0.00", "O -2.70 -1.42 -0.14 0.00", "O 2.59 1.45 2.81 0.00", "O 2.64 -1.59 -0.34 0.00", "O 0.83 1.38 -3.18 0.00", "O 3.29 1.39 -0.09 0.71"]}, "spin_on_all_atoms_by_element": {"HSE06": {"La": 0.01, "O": 1.02, "Si": 0.0, "Zr": -0.02}, "DD-PBE0": {"La": 0.01, "O": 1.02, "Si": 0.0, "Zr": -0.02}, "r²SCAN": {"La": 0.01, "O": 1.02, "Si": 0.0, "Zr": -0.02}, "PBEsol": {"La": 0.01, "O": 1.0, "Si": 0.0, "Zr": -0.02}}, "isotopes": {"¹³⁹La": {"I": "7/2", "γ/2π_MHz/T": 6.061, "Q_barn": 0.2, "natural_abundance_percent": 99.91, "tests_on_radicals": {"with pure d spin": "none", "with s-like spin": {"all_electron_a_in_HSE06_MHz": 2920, "VASP's_error_percent": {"HSE06": -8, "r²SCAN": -11, "PBEsol": -17}}, "VASP's_error_in_b_in_HSE06_percent": -2}}, "²⁹Si": {"I": "1/2", "γ/2π_MHz/T": -8.465, "natural_abundance_percent": 4.6832, "tests_on_radicals": {"with s-like spin": {"all_electron_a_in_HSE06_MHz": -416, "VASP's_error_percent": {"HSE06": 1, "r²SCAN": -5, "PBEsol": 2}}, "with pure p spin": {"all_electron_a_in_HSE06_MHz": -145, "VASP's_error_percent": {"HSE06": 3, "r²SCAN": -15, "PBEsol": 8}}, "VASP's_error_in_b_in_HSE06_percent": -1}}, "¹⁷O": {"I": "5/2", "γ/2π_MHz/T": -5.774, "Q_barn": -0.0256, "natural_abundance_percent": 0.038, "tests_on_radicals": {"with s-like spin": {"all_electron_a_in_HSE06_MHz": -275, "VASP's_error_percent": {"HSE06": 3, "r²SCAN": 15, "PBEsol": 6}}, "with pure p spin": {"all_electron_a_in_HSE06_MHz": -58.8, "VASP's_error_percent": {"HSE06": 5, "r²SCAN": 69, "PBEsol": 19}}, "VASP's_error_in_b_in_HSE06_percent": 2}}, "⁹¹Zr": {"I": "5/2", "γ/2π_MHz/T": -3.975, "Q_barn": -0.176, "natural_abundance_percent": 11.22, "tests_on_radicals": {"with pure d spin": {"all_electron_a_in_HSE06_MHz": 241, "VASP's_error_percent": {"HSE06": 16, "r²SCAN": 58}}, "with s-like spin": {"all_electron_a_in_HSE06_MHz": -255, "VASP's_error_percent": {"HSE06": -12, "r²SCAN": -9, "PBEsol": -10}}, "VASP's_error_in_b_in_HSE06_percent": 0}}}, "about_the_shells": "No symmetry was imposed on the runs. The approximate point group has those of the crystal's operations that keep the nearby atoms within 0.07 Å (0.2 Å in a flexible network, if its bonds match), and the main spins and their couplings within 15%, in HSE06 or on a mesh if one was run. Spins and tensors are averaged over it, since the supercell and its k-point often have less symmetry than the defect. Where they split like nuclei by more than that, the group found is too low. A shell is the nuclei of one element that lie about as far from the defect's middle and whose principal values match within about 5% of the largest, by symmetry or by chance. Its values are their mean, and its place, neighbours and axis are those of one of them. Only the defect's own atoms, those with the most spin and the most strongly coupled are given, and none that lies nearly as close to the defect's image in the next cell. The values are for one frozen structure, whose spin can be gathered on fewer atoms than ESR finds. A real centre that hops or tunnels between like distortions shows their average, and one on another of the host's sites may differ.", "approximate_point_group": "C1", "shells": [{"nucleus": "¹³⁹La", "count": 1, "role": "the defect's own", "place_Å": "-0.88 -0.09 -1.29", "from_the_nearest_atom_with_the_most_spin_Å": 4.59, "neighbours": "8 O at 2.22 to 2.94 Å", "spin_on_each_atom": {"HSE06": 0.008, "DD-PBE0": 0.008, "r²SCAN": 0.009, "PBEsol": 0.012}, "spin_in_its_sphere_in_HSE06": {"s": 0.001, "p": 0.004, "d": 0.002, "f": 0.001}, "isotropic_a_MHz": {"HSE06": 20.9, "DD-PBE0": 21.0, "r²SCAN": 26.8, "PBEsol": 15.1}, "axial_b_MHz": {"HSE06": 9.17, "DD-PBE0": 9.67, "r²SCAN": 10.6, "PBEsol": 12.7}, "principal_values_in_HSE06_MHz": [39.2, 12.0, 11.5], "axis_of_b_in_HSE06": "0.78 0.43 0.45"}, {"nucleus": "²⁹Si", "count": 1, "role": "the defect's own", "place_Å": "0.88 0.09 1.29", "from_the_nearest_atom_with_the_most_spin_Å": 3.07, "neighbours": "4 O at 1.63 to 1.69 Å", "spin_on_each_atom": {"HSE06": -0.002, "DD-PBE0": -0.002, "r²SCAN": -0.002, "PBEsol": 0.0}, "spin_in_its_sphere_in_HSE06": {"s": -0.001, "p": -0.002, "d": 0.001}, "isotropic_a_MHz": {"HSE06": 9.68, "DD-PBE0": 9.5, "r²SCAN": 10.7, "PBEsol": 9.34}, "axial_b_MHz": {"HSE06": -0.41, "DD-PBE0": -0.42, "r²SCAN": -0.37, "PBEsol": -0.46}, "principal_values_in_HSE06_MHz": [10.4, 9.74, 8.86]}, {"nucleus": "¹⁷O", "count": 1, "role": "the one with the most spin in HSE06", "place_Å": "3.29 1.39 -0.09", "neighbours": "1 O at 2.13 Å and 3 Zr at 2.19 to 2.27 Å", "spin_on_each_atom": {"HSE06": 0.711, "DD-PBE0": 0.695, "r²SCAN": 0.667, "PBEsol": 0.589}, "spin_in_its_sphere_in_HSE06": {"s": 0.013, "p": 0.593}, "isotropic_a_MHz": {"HSE06": -64.1, "DD-PBE0": -59.5, "r²SCAN": -102, "PBEsol": -42.2}, "core's_part_of_a_in_HSE06_MHz": 95.6, "axial_b_MHz": {"HSE06": -111, "DD-PBE0": -109, "r²SCAN": -105, "PBEsol": -90.5}, "principal_values_in_HSE06_MHz": [-286, 47.7, 46.1], "axis_of_b_in_HSE06": "0.93 0.33 -0.18", "quadrupole_coupling_eQVzz/h_MHz": {"HSE06": -11.5, "DD-PBE0": -11.2, "r²SCAN": -10.7, "PBEsol": -9.0}, "η_in_HSE06": 0.09}, {"nucleus": "¹⁷O", "count": 1, "place_Å": "1.25 0.78 -0.21", "from_the_nearest_atom_with_the_most_spin_Å": 2.13, "neighbours": "1 Si at 1.69 Å, 1 Zr at 2.20 Å and 1 La at 2.55 Å", "spin_on_each_atom": {"HSE06": 0.248, "DD-PBE0": 0.255, "r²SCAN": 0.262, "PBEsol": 0.279}, "spin_in_its_sphere_in_HSE06": {"s": 0.011, "p": 0.216}, "isotropic_a_MHz": {"HSE06": -79.6, "DD-PBE0": -76.4, "r²SCAN": -87.0, "PBEsol": -61.4}, "core's_part_of_a_in_HSE06_MHz": 35.3, "axial_b_MHz": {"HSE06": -42.1, "DD-PBE0": -43.0, "r²SCAN": -43.9, "PBEsol": -44.5}, "principal_values_in_HSE06_MHz": [-164, -37.8, -37.2], "axis_of_b_in_HSE06": "0.97 0.22 0.12", "quadrupole_coupling_eQVzz/h_MHz": {"HSE06": 5.12, "DD-PBE0": 5.15, "r²SCAN": 4.97, "PBEsol": 5.06}, "η_in_HSE06": 0.12}, {"nucleus": "¹⁷O", "count": 1, "place_Å": "5.76 0.83 -0.91", "from_the_nearest_atom_with_the_most_spin_Å": 2.66, "neighbours": "3 Zr at 2.03 to 2.14 Å", "spin_on_each_atom": {"HSE06": 0.036, "DD-PBE0": 0.039, "r²SCAN": 0.048, "PBEsol": 0.063}, "spin_in_its_sphere_in_HSE06": {"s": 0.001, "p": 0.032}, "isotropic_a_MHz": {"HSE06": -8.3, "DD-PBE0": -7.96, "r²SCAN": -10.8, "PBEsol": -6.58}, "core's_part_of_a_in_HSE06_MHz": 5.22, "axial_b_MHz": {"HSE06": -6.4, "DD-PBE0": -6.72, "r²SCAN": -8.06, "PBEsol": -9.79}, "principal_values_in_HSE06_MHz": [-21.1, -1.94, -1.86], "axis_of_b_in_HSE06": "0.83 -0.43 -0.34", "quadrupole_coupling_eQVzz/h_MHz": {"HSE06": -0.52, "DD-PBE0": -0.48, "r²SCAN": -0.43, "PBEsol": 0.01}, "η_in_HSE06": 0.29}, {"nucleus": "⁹¹Zr", "count": 1, "place_Å": "1.88 2.38 -1.58", "from_the_nearest_atom_with_the_most_spin_Å": 2.27, "neighbours": "7 O at 2.08 to 2.27 Å", "spin_on_each_atom": {"HSE06": -0.014, "DD-PBE0": -0.014, "r²SCAN": -0.013, "PBEsol": -0.011}, "spin_in_its_sphere_in_HSE06": {"s": -0.002, "p": -0.001, "d": -0.01}, "isotropic_a_MHz": {"HSE06": 10.5, "DD-PBE0": 10.0, "r²SCAN": 9.52, "PBEsol": 8.28}, "axial_b_MHz": {"HSE06": -0.39, "DD-PBE0": -0.35, "r²SCAN": -0.37, "PBEsol": -0.2}, "principal_values_in_HSE06_MHz": [11.2, 10.6, 9.75], "axis_of_b_in_HSE06": "-0.02 0.71 0.70", "quadrupole_coupling_eQVzz/h_MHz": {"HSE06": -34.9, "DD-PBE0": -35.1, "r²SCAN": -34.4, "PBEsol": -35.9}, "η_in_HSE06": 0.26}, {"nucleus": "⁹¹Zr", "count": 1, "place_Å": "3.60 2.82 1.53", "from_the_nearest_atom_with_the_most_spin_Å": 2.19, "neighbours": "7 O at 2.06 to 2.28 Å", "spin_on_each_atom": {"HSE06": -0.002, "DD-PBE0": -0.002, "r²SCAN": -0.003, "PBEsol": 0.0}, "spin_in_its_sphere_in_HSE06": {"s": -0.001, "d": -0.003}, "isotropic_a_MHz": {"HSE06": 7.04, "DD-PBE0": 6.56, "r²SCAN": 6.86, "PBEsol": 6.56}, "axial_b_MHz": {"HSE06": -1.43, "DD-PBE0": -1.44, "r²SCAN": -1.48, "PBEsol": -1.49}, "principal_values_in_HSE06_MHz": [9.02, 7.93, 4.18], "axis_of_b_in_HSE06": "-0.54 0.12 0.83", "quadrupole_coupling_eQVzz/h_MHz": {"HSE06": 12.5, "DD-PBE0": 12.2, "r²SCAN": 11.7, "PBEsol": 10.3}, "η_in_HSE06": 0.86}, {"nucleus": "⁹¹Zr", "count": 1, "place_Å": "4.04 -0.35 -1.24", "from_the_nearest_atom_with_the_most_spin_Å": 2.22, "neighbours": "7 O at 2.03 to 2.24 Å", "spin_on_each_atom": {"HSE06": -0.008, "DD-PBE0": -0.008, "r²SCAN": -0.009, "PBEsol": -0.007}, "spin_in_its_sphere_in_HSE06": {"s": -0.002, "p": -0.001, "d": -0.006}, "isotropic_a_MHz": {"HSE06": 7.89, "DD-PBE0": 7.31, "r²SCAN": 7.54, "PBEsol": 7.05}, "axial_b_MHz": {"HSE06": 0.5, "DD-PBE0": 0.47, "r²SCAN": 0.5, "PBEsol": 0.36}, "principal_values_in_HSE06_MHz": [8.9, 7.53, 7.24], "axis_of_b_in_HSE06": "-0.53 0.59 0.61", "quadrupole_coupling_eQVzz/h_MHz": {"HSE06": 29.8, "DD-PBE0": 29.8, "r²SCAN": 30.0, "PBEsol": 29.8}, "η_in_HSE06": 0.7}], "agreement_between_methods": {"about": "Each is against HSE06. The overlap is 1 − Σ|s − s′|/Σ(|s| + |s′|) over all atoms, and is 1 where their spins are the same. The counts and the mean are over the shells above that have a principal value of 5 MHz or more in HSE06, and the mean is of the changes' sizes, in the principal value whose axis lies nearest to that of HSE06's largest. DD-PBE0 has nearly HSE06's share of exact exchange in this host, so their agreement is little test.", "DD-PBE0": {"overlap_of_the_atoms'_spins": 0.98, "shells_with_the_same_sign_of_a": "8 of 8", "same_strongest_shell": true, "mean_change_in_the_largest_principal_value_percent": 3}, "r²SCAN": {"overlap_of_the_atoms'_spins": 0.96, "shells_with_the_same_sign_of_a": "8 of 8", "same_strongest_shell": true, "mean_change_in_the_largest_principal_value_percent": 11}, "PBEsol": {"overlap_of_the_atoms'_spins": 0.88, "shells_with_the_same_sign_of_a": "8 of 8", "same_strongest_shell": true, "mean_change_in_the_largest_principal_value_percent": 12}}, "host_crystal": {"space_group": "P2_1/c", "primitive_cell_Å": ["5.1534 0.0000 -0.0098", "0.0000 5.2249 0.0000", "-0.8617 0.0000 5.2606"], "supercell_matrix": [[-1, -2, -1], [1, -2, 1], [-2, 1, 1]], "nearest_image_Å": 12.5}, "run_times": ["a rough start in PBEsol or PBEsol+U, an HSE06 relaxation, and the couplings in HSE06 and then in the three other methods, in VASP (144 atoms): 12,018 s on 16 vCPUs (Intel Xeon)."]}